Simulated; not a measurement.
{"formula": "Ba2SeS", "space_group": "Pmmn", "property": "band gap under pressure", "method": {"name": "r²SCAN+rVV10, from cells of slightly less and more volume with the shape and atoms relaxed, at 0 K", "program": "dft", "known_error": "In our tests of r²SCAN on nine mostly stiff crystals without moments, the gap's dE/d ln V was on average 1.0 eV from the measured one and its dE/dP 7 meV per GPa, though a soft crystal's error per GPa can be many times that."}, "notes": ["The remaining notes are on the crystal's structure and ground state.", "The gap in r²SCAN+rVV10 is typically 20 to 30% too narrow, by our tests."], "values": {"gap_slope_with_pressure_meV_per_GPa": -40.8, "gap_slope_with_log_volume_eV": 1.78, "least_direct_gap_slope_with_log_volume_eV": 1.78, "hydrostatic_bulk_modulus_GPa": 43.5}, "structure": {"origin_choice": 2, "cell": {"a": 4.592, "b": 6.507, "c": 9.196}, "sites": [["Ba", "2a", 0.25, 0.25, 0.1181], ["Ba", "2a", 0.25, 0.25, 0.632], ["Se", "2b", 0.25, 0.75, 0.6264], ["S", "2b", 0.25, 0.75, 0.1232]], "relaxed_in": "r²SCAN+rVV10", "starting_structure": "a calculated one from the Open Quantum Materials Database"}, "ground_state": {"method": "r²SCAN+rVV10", "program": "dft", "energy_above_hull_meV_per_atom": 5, "band_gap_eV": 2.35, "magnetic_order": "none"}, "notes_on_the_results": {"notes": ["With 2% less and more volume (steps of 0.02 in ln V), and the shape and atoms relaxed, the pressure changes by +0.91 and −0.83 GPa, which is a bulk modulus of 43.5 GPa. Each 1% of volume changes a by 0.33%, b by 0.34% and c by 0.33%.", "The r²SCAN+rVV10 gap changes by −37 meV when squeezed and by +34 meV when stretched, so dE/d ln V is 1.78 eV and dE/dP is −40.8 meV per GPa.", "The gap stays direct, so the least direct gap has nearly the same slope."]}, "run_times": {"this_property": ["r²SCAN+rVV10 relaxation in a fixed cell, 6 runs (8 atoms, 140 k-points): from 6 s (1 step) to 11 s (3 steps) on 16 vCPUs (AMD EPYC), summing to 50 s.", "r²SCAN+rVV10 single point with band energies, 3 runs (8 atoms, 36 k-points, bands at 36 k-points): 10 to 13 s each on 4 vCPUs (AMD EPYC), summing to 34 s.", "Together these used 16 vCPU-minutes."]}}